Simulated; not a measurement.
{"formula": "NbSb2", "space_group": "C2/m", "property": "plasma frequency and Fermi velocity", "method": {"name": "r²SCAN", "program": "The DFT code and BoltzTraP2 26.3.1", "known_error": "In our tests on 28 metals, its plasma frequencies missed the measured ones by 13% in the median and were mostly too high, most of all in the magnets Fe and FeSn, at 1.7 and 2.6 times the measured."}, "caution": "Some of these results are doubtful; see the notes after them.", "structure": {"cell": {"a": 10.283, "b": 3.678, "c": 8.402, "beta": 120.08}, "sites": [["Nb", "4i", 0.1519, 0, 0.1907], ["Sb", "4i", 0.1489, 0, 0.5354], ["Sb", "4i", 0.4047, 0, 0.1093]], "relaxed_in": "r²SCAN", "starting_structure": "a measured one from the Crystallography Open Database"}, "values": {"plasma_frequency_eV": null, "rms_fermi_velocity_1e5_m_per_s": null, "resistivity_times_mean_free_path_1e-16_ohm_m2": null}, "ground_state": {"method": "r²SCAN", "program": "dft", "energy_above_hull_meV_per_atom": 0, "magnetic_order": "none"}, "notes_on_the_results": {"notes": ["BoltzTraP2 interpolated the bands from 1130 irreducible k-points. The sums over the Fermi surface are at 300 K, without spin–orbit coupling. The plasma frequency is Drude's, unscreened. All electrons are taken to have one mean free path λ, which isn't calculated. Correlations that make electrons heavier are left out. The figures below failed a check, so they are only a guide, and aren't given as values.", "The plasma frequency is 1.26 eV at 19° from the normal to the bc plane, 1.20 along b and 1.00 at 19° from c, with a root mean square of 1.16. The root-mean-square velocity is 3.13 × 10⁵ m/s.", "The resistivity times λ is 112 × 10⁻¹⁶ Ω m² at 15° from the normal to the bc plane, 114 along b and 153 at 15° from c, with a harmonic mean of 124.", "These figures aren't settled: between the two densest k-meshes that were used, the lowest, the middle and the highest plasma frequency differ by 0.09, 0.07 and 0.09 eV, and their root mean square by 7%.", "These figures fail our check of the slopes at some points, where the interpolated ones are about 9% too shallow.", "The remaining notes are on the crystal's structure and ground state.", "Learned potentials relaxed some other structures of this formula and put them higher, and DFT didn't calculate them, so one may still be lower."]}, "run_times": {"this_property": ["r²SCAN single point with band energies, 5 runs (6 atoms, 384 k-points): from 6 s (bands at 148 k-points) to 15 s (bands at 1,130 k-points) on 16 vCPUs (AMD EPYC), summing to 49 s.", "BoltzTraP2, band interpolation and Boltzmann transport, 3 runs (6 atoms, 3 bands): from 2 s (148 irreducible k-points) to 7 s (1,130 irreducible k-points) on 4 vCPUs, summing to 12 s.", "Together these used 14 vCPU-minutes."]}}